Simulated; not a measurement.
{"material": "amorphous Al₆₃Si₂₇B₁₀ oxide", "family": "silicate glasses and oxynitrides", "design": {"base": "Al", "second": "Si", "second_percent": 27, "third": "B", "third_percent": 10, "fourth": null, "fourth_percent": 0, "nitrogen": 0}, "nominal_atomic_percent": {"Al": 23.91, "B": 3.8, "O": 62.05, "Si": 10.25}, "method": "The learned potential PET-MAD-S 1.6 cooled 6 melts of about 100 atoms (starting temperature 4100 to 4300 K) at 110 to 120 K/ps, with its pressure corrected to DFT's, to 45% of their starting temperature, and then to 300 K in a few ps. r²SCAN+rVV10 then relaxed each glass's atoms and volume at 0 K. Springs kept the hot anions from pairing. So fast a quench leaves more disorder than a real glass has, and the composition may really crystallise or unmix. VASP then calculated the cells in r²SCAN+rVV10 at one k-point, without spin. A cell counts as relaxed if no force is over 0.15 eV/Å. A learned potential proposes how the ions follow a strain or a field, and directions in which it slides are pinned. That can leave one cell's modulus a fifth too high. The moduli are Voigt's averages, an upper bound. Neighbours are counted within 1.32 times the cation's usual distance to its three nearest anions, and their means are over the cations. The mean bond length averages each kind of bond's median. The formation energy is from the elements' crystals and molecules, whose runs had their own cutoff and k-meshes, with no correction. The electrons' responses are plain r²SCAN's. The spectrum is of independent electrons on a finer mesh, with the empty bands raised by HSE06's shift. Tauc's line is fitted where α is 30,000 to 200,000 per cm, and no gap is given where it ends well below the cells' lowest transitions. The index is at 633 nm, from ε∞ in a finite field, with that spectrum's dispersion.", "check_against_measurements": {"summary": "Against measurements on dense films and bulk glasses of oxides and oxynitrides, this method's mean error, and its root-mean-square error in a change, were: density 1% low and 5% (45 cases); Young's modulus 18% low and 21% (29 cases); index 1% high and 3% (34 cases); dielectric constant κ 3% low and 37% (76 cases); Tauc gap 13% low and 23% (31 cases, and 1 with no value). Over amorphous materials of all sorts, they were 1% high and 2% for 50 bond lengths, and 1% high and 13% for 53 coordination numbers. No formation energy or thermal conductivity was compared.", "properties": {"density": {"bar": "met", "least_change_taken_as_resolved": "12%"}, "Young's modulus": {"bar": "missed, with an error in a change of 21% (23% among films), against a bar of 11% and 64% for predicting no change", "least_change_taken_as_resolved": "26%"}, "refractive index": {"bar": "missed, with an error in a change of 4.1% among films, against a bar of 3.5% and 19% for predicting no change", "least_change_taken_as_resolved": "7%"}, "dielectric constant κ": {"bar": "missed, with an error in a change of 37% (45% among films), against a bar of 15% and 90% for predicting no change", "least_change_taken_as_resolved": "45%"}, "Tauc gap": {"bar": "missed, with an error in a change of 23%, against a bar of 9% and 39% for predicting no change", "least_change_taken_as_resolved": "26%"}, "mean bond length": {"bar": "missed, with an error in a change of 2.7% among films, against a bar of 2% and 22% for predicting no change", "least_change_taken_as_resolved": "4%"}, "mean coordination number": {"bar": "missed, with an error in a change of 13% (15% among films), against a bar of 10% and 69% for predicting no change", "least_change_taken_as_resolved": "17%"}}}, "density_g_per_cm3": {"mean": 2.81, "standard_error": 0.041, "cells": 6}, "youngs_modulus_gpa": {"mean": 113.009, "standard_error": 5.089, "cells": 6}, "refractive_index": {"mean": 1.606, "standard_error": 0.012, "cells": 4}, "static_dielectric_constant": {"mean": 6.974, "standard_error": 0.374, "cells": 4}, "tauc_gap_ev": {"mean": 6.231, "standard_error": 0.033, "cells": 4}, "mean_coordination": {"mean": 4.26, "standard_error": 0.026, "cells": 6}, "mean_bond_length_angstrom": {"mean": 1.733, "standard_error": 0.003, "cells": 6}, "formation_energy_ev_per_atom": {"mean": -3.034, "standard_error": 0.008, "cells": 6}, "reuss_lower_bound_on_youngs_modulus_gpa": 103.511, "neighbours": {"Al": {"O": {"number": 4.517, "median_distance_angstrom": 1.812}}, "B": {"O": {"number": 3.174, "median_distance_angstrom": 1.388}}, "O": {"Al": {"number": 1.741, "median_distance_angstrom": 1.812}, "B": {"number": 0.197, "median_distance_angstrom": 1.388}, "Si": {"number": 0.668, "median_distance_angstrom": 1.631}}, "Si": {"O": {"number": 4.066, "median_distance_angstrom": 1.631}}}, "spectrum": {"note": "Near and below the gap it includes the defect states that so fast a quench leaves.", "photon_energy_ev": [5.2, 5.7, 6.2, 6.7, 7.2, 7.7, 8.2, 8.7, 9.2], "epsilon_2": [0.001, 0.005, 0.028, 0.084, 0.165, 0.326, 0.558, 0.781, 1.011]}, "notes_on_the_results": {"remarks": ["HSE06's highest filled and lowest empty levels at Γ, which may be a defect's, lie 5.74, 5.30, 5.45, 5.51 eV apart in the cells. It puts the six levels on each side of the gap 1.14 eV further apart, on average, than r²SCAN does.", "Tauc's line is fitted to the cells' mean r²SCAN spectrum of independent electrons, raised by that much, where α is 30,000 to 200,000 cm⁻¹. α first reaches 10,000 cm⁻¹ at 6.45 eV and 100,000 cm⁻¹ at 8.05 eV.", "The cells' own indices are 1.602, 1.585, 1.640, 1.595, and those cells' mean density is 2.801 g/cm³."]}, "run_times": ["melt and quench on the learned potential PET-MAD-S 1.6 (with VASP's single points, to correct its pressure), 6 runs (98 to 100 atoms): 4,130 to 4,429 s each on 4 vCPUs (AMD EPYC).", "r²SCAN+rVV10 relaxation in VASP, 6 runs (98 to 100 atoms): 281 to 1,185 s each on 16 vCPUs (AMD EPYC, Intel Xeon).", "r²SCAN response to a field in VASP, 4 runs (98 to 100 atoms): 886 to 1,063 s each on 16 vCPUs (AMD EPYC).", "r²SCAN+rVV10 force constants in VASP, 4 runs (98 to 100 atoms): 498 to 655 s each on 16 vCPUs (AMD EPYC, Intel Xeon).", "r²SCAN+rVV10 elastic constants in VASP, 6 runs (98 to 100 atoms): 412 to 869 s each on 16 vCPUs (AMD EPYC, Intel Xeon).", "HSE06 levels in VASP, 4 runs (98 to 100 atoms): 75 to 205 s each on 16 vCPUs (AMD EPYC, Intel Xeon).", "r²SCAN optical spectrum in VASP, 4 runs (98 to 100 atoms): 246 to 509 s each on 16 vCPUs (AMD EPYC, Intel Xeon)."]}